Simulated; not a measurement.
{"formula": "GaAl3As4", "space_group": "P-43m", "property": "elastic stiffness", "method": {"name": "r²SCAN, from the stresses under strains of about 1% with the atoms relaxed, at 0 K", "program": "dft", "known_error": "In our tests of r²SCAN on semiconductors and insulators without moments, the bulk modulus was typically 6% from the measured one (167 crystals), and the shear modulus 4%, mostly too high (57)."}, "notes": ["The constants are the independent ones, in Voigt's notation.", "The first three moduli are a polycrystal's, as Hill's means of Reuss's and Voigt's bounds, and they give the sound speeds and the Debye temperature. The hydrostatic bulk modulus is a single crystal's, in the limit of zero pressure. The minimum conductivity is Cahill's estimate of what vibrations alone would carry in the same solid fully disordered, at high temperature, and isn't the crystal's.", "An elastically stable crystal can still have unstable vibrations.", "The remaining notes are on the crystal's structure and ground state.", "The gap in r²SCAN is typically 20 to 30% too narrow, by our tests."], "structure": {"cell": {"a": 5.677}, "sites": [["Ga", "1a", 0, 0, 0], ["Al", "3c", 0, 0.5, 0.5], ["As", "4e", 0.2504, 0.2504, 0.2504]], "relaxed_in": "r²SCAN", "starting_structure": "an ordered model of a disordered alloy, made by putting other elements into a structure from the Materials Project or the Crystallography Open Database and relaxing it with the learned potential PET-OMat"}, "values": {"bulk_modulus_GPa": 74.9, "shear_modulus_GPa": 45.5, "young_modulus_GPa": 113, "poisson_ratio": 0.25, "elastically_stable": true, "elastic_constants_GPa": {"C11": 117, "C12": 54.1, "C44": 58.5}, "density_g_per_cm3": 4.09, "hydrostatic_bulk_modulus_GPa": 74.9, "bulk_modulus_bounds_GPa": [74.9, 74.9], "shear_modulus_bounds_GPa": [43.3, 47.6], "universal_anisotropy_index": 0.49, "bulk_over_shear_modulus": 1.65, "young_moduli_along_x_y_z_GPa": [82.3, 82.3, 82.3], "linear_compressibilities_along_x_y_z_per_TPa": [4.45, 4.45, 4.45], "longitudinal_sound_speed_km_per_s": 5.76, "transverse_sound_speed_km_per_s": 3.33, "mean_sound_speed_km_per_s": 3.7, "debye_temperature_K": 388, "minimum_lattice_thermal_conductivity_W_per_m_K": 0.86}, "ground_state": {"method": "r²SCAN", "program": "dft", "energy_above_hull_meV_per_atom": 3, "magnetic_order": "none"}, "run_times": {"this_property": ["r²SCAN relaxation in a fixed cell for the elastic constants, 2 runs (8 atoms, 5×5×5 k-mesh, 4 steps): 23 to 25 s each on 4 vCPUs (AMD EPYC)."]}}